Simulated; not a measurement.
{"title": "PH₃(g) → PH₂* + H*, at two bonded surface atoms (bare Ge and bare Ge) on otherwise H-covered Ge(110)", "sort": "dissociative adsorption", "process": "epitaxy on Ge from the vapour, or its doping, pretreatment or contamination", "equation": "PH₃(g) → PH₂* + H*", "surface": "H-covered Ge(110): unreconstructed. Each dangling bond bears H, except at the reacting site. The site is two bonded surface atoms (Ge and Ge), which are bare. What it costs to uncover a site isn't counted. In the equation, * marks a group on the surface.", "molecules": ["phosphine"], "series": [{"series": "dissociative adsorption, as the crystal changes (reaction: PH₃(g) → PH₂* + H*; face: (110); cover of the other sites: H; site: two bonded surface atoms)", "what_changes": "the crystal", "here": "Ge, at two bonded surface atoms (bare Ge and bare Ge)"}, {"series": "dissociative adsorption, as the reaction changes (crystal: Ge; face: (110); cover of the other sites: H; at two bonded surface atoms (bare Ge and bare Ge))", "what_changes": "the reaction", "here": "PH₃(g) → PH₂* + H*"}, {"series": "dissociative adsorption, as the face changes (reaction: PH₃(g) → PH₂* + H*; crystal: Ge; cover of the other sites: H)", "what_changes": "the face", "here": "(110), at two bonded surface atoms (bare Ge and bare Ge)"}], "method": {"slab": "The slab has 5 atomic layers, and was built at the bulk's r²SCAN+rVV10 lattice constants. Its lowest layer is held, as is the underside's ending of H. The top's reconstruction and cover were chosen, and weren't tested against others. For this record DFT relaxed all but the 24 held atoms of the slab's 82 (Ge₆₀H₂₂), in a periodic cell of 12.00 by 11.31 Å at 90° (1.36 nm²) that is 25 Å high.", "dft": "Plane-wave PAW DFT in our DFT code, with a cutoff of 510 eV (around which the plane waves fade out), a 2×2 mesh of k-points shifted from Γ by 0.5 and 0.5 of a step, Gaussian smearing of 0.02 eV and a dipole correction. Each gas is one molecule in a box, at the same cutoff. Structures were converged on r²SCAN+rVV10's own forces, to 0.03 eV/Å unless a doubt says otherwise, by our optimiser, in which a learned potential only chooses the next point. Each energy is then a single point with a search for lower electronic states, magnetic ones included. The values in HSE06-D3(BJ), rev-vdW-DF2 and RPBE are such single points on r²SCAN+rVV10's structures, and not those methods' own minima or saddles. RPBE has no dispersion term, so can put a state that dispersion binds, as it does a large adsorbed molecule, far too high. The values on a finer k-mesh are single points on the same structures. VASP 6.6.1 repeated r²SCAN+rVV10's single points, with its own PAW datasets and a cutoff of 600 eV.", "search": "Paths were searched with the potential PET-MAD (PET-MAD-S 1.6, learned from r²SCAN without spin), with D3(BJ) added. From 2 choices of reacting atoms it relaxed 112 poses with the bonds half made, tried to climb from 16 of them to saddles, and drove the bonds from 10 other starts, and found 22 paths, repeats included. 3 of the lowest paths were then tried in DFT. The record gives one that runs downhill from the gas if there is one, and otherwise the lowest, preferring those without side reactions. Each saddle has a negative curvature in DFT, and was followed down on both sides. A lower path, or another reaction altogether, may exist. Any barrier between the gas and the path's start wasn't searched for in DFT.", "clusters": "A value “on a cluster” is the slab's in HSE06-D3(BJ), plus the named method's less HSE06-D3(BJ)'s on H15Ge6P, which is cut from each structure around the reacting atoms, with H on its 10 cut bonds. A gas is its own cluster. Those runs are our DFT code's, all-electron and scalar-relativistic, with the functionals in x2c-TZVPPall with added diffuse functions, and with no counterpoise correction. CCSD(T) is on restricted Hartree–Fock orbitals, with a frozen core and frozen natural orbitals, in x2c-TZVPPall, and MP2 adds the step to x2c-QZVPPall with diffuse functions, without extrapolating. Whatever the cluster leaves out, such as most of a molecule's binding by dispersion, stays the hybrid's. As a test of the cut, the change from r²SCAN+rVV10 to HSE06-D3(BJ) in the barrier differs by 0.05 eV between cluster and slab, or 7% of that value.", "zero_point_terms": "They are harmonic, from the vibrations of 12 atoms at and around the reacting bonds, with all the others held. Each is for r²SCAN+rVV10's own states, and needn't suit a method whose value is between others.", "warnings": "The optimiser's points go through the program's interface for dynamics, which can warn of a trajectory's energy whenever the search jumps to an unrelated structure. A real change of electronic state at a given structure shows against its single point, and is then listed as a doubt."}, "known_errors": ["This sort of step missed our check against measurements. Against 3 measured activation energies of hydrides' and HCl's sticking on Si(001) and Ge(001), with zero-point terms added and the lowest of our mechanisms for each, r²SCAN+rVV10 was off by 0.33 eV on average (98% of their mean size), and too low in each. On the same structures the error was 0.26 eV (77%) in HSE06-D3(BJ), 0.21 eV (62%) in rev-vdW-DF2, 0.19 eV (57%) in RPBE. An apparent activation energy of sticking is only a rough measure of the saddle's energy from the gas.", "In 94 random steps of this kind, a second search with two to four times the tries found a path more than 0.1 eV lower, or one with no barrier, in 6, where barriers averaged 1.0 eV. Six slower ones hadn't ended, and neither search can find a mechanism that wasn't among its routes.", "On our structures, mostly of non-metals, VASP's single points repeated 133 of r²SCAN+rVV10's barriers to 0.008 eV on average (1% of their mean size), and 159 reaction energies to 0.012 eV (1%). A finer k-mesh moved such values by under 0.01 eV on average (under 1%), and by 0.17 eV at most.", "Energies are electronic ones, extrapolated to no smearing, with no zero-point, thermal or entropy terms and no spin–orbit coupling. They hold for this slab and coverage, and the slab's size wasn't varied for this case."], "reacting_bonds": {"site_and_mechanism": "PH₂ goes to a surface Ge atom and H to the other", "bonds_to_form": ["P83–Ge8", "H84–Ge4"], "bonds_to_break": ["P83–H84"]}, "outcome": "One saddle was found on the path.", "values": [{"quantity": "barrier", "definition": "The energy of the saddle less that of the path's start.", "eV": {"r²SCAN+rVV10": 0.81, "CCSD(T) on a cluster": 1.04, "HSE06-D3(BJ)": 0.93, "rev-vdW-DF2": 0.88, "RPBE": 0.85, "ωB97M-V on a cluster": 1.17, "r²SCAN+rVV10 on a finer k-mesh": 0.8, "r²SCAN+rVV10 in VASP": 0.81}, "agreement": "The slab's 3 methods with dispersion span 0.12 eV, or 15% of r²SCAN+rVV10's value.", "zero_point_term_to_add_eV": {"r²SCAN+rVV10": -0.1}}, {"quantity": "saddle's energy from the gas", "definition": "The energy of the saddle less that of the reactants apart. It's negative where the saddle lies below the gas's level.", "eV": {"r²SCAN+rVV10": -0.06, "CCSD(T) on a cluster": 0.13, "HSE06-D3(BJ)": -0.08, "rev-vdW-DF2": 0.2, "RPBE": 0.67, "ωB97M-V on a cluster": 0.27, "r²SCAN+rVV10 on a finer k-mesh": -0.07, "r²SCAN+rVV10 in VASP": -0.07}, "agreement": "The slab's 3 methods with dispersion disagree on the sign, and span 0.28 eV. RPBE, without dispersion, has the opposite sign to r²SCAN+rVV10. CCSD(T) on a cluster has the opposite sign to r²SCAN+rVV10. ωB97M-V on a cluster has the opposite sign to r²SCAN+rVV10.", "zero_point_term_to_add_eV": {"r²SCAN+rVV10": -0.03}}, {"quantity": "reverse barrier", "definition": "The energy of the saddle less that of the path's end.", "eV": {"r²SCAN+rVV10": 1.59, "CCSD(T) on a cluster": 1.87, "HSE06-D3(BJ)": 1.68, "rev-vdW-DF2": 1.43, "RPBE": 1.45, "ωB97M-V on a cluster": 2.0, "r²SCAN+rVV10 on a finer k-mesh": 1.58, "r²SCAN+rVV10 in VASP": 1.58}, "agreement": "The slab's 3 methods with dispersion span 0.25 eV, or 16% of r²SCAN+rVV10's value.", "zero_point_term_to_add_eV": {"r²SCAN+rVV10": -0.07}}, {"quantity": "adsorption energy", "definition": "The energy of the path's start less that of the reactants apart. It's negative where the gas binds. In that state Ge8–P83 formed already, though none of the step's bonds has parted. Only places near the reacting sites were searched.", "eV": {"r²SCAN+rVV10": -0.87, "CCSD(T) on a cluster": -0.9, "HSE06-D3(BJ)": -1.02, "rev-vdW-DF2": -0.68, "RPBE": -0.18, "ωB97M-V on a cluster": -0.9, "r²SCAN+rVV10 on a finer k-mesh": -0.88, "r²SCAN+rVV10 in VASP": -0.88}, "agreement": "The slab's 3 methods with dispersion agree on the sign, and span 0.34 eV, or 39% of r²SCAN+rVV10's value. RPBE, without dispersion, has the same sign as r²SCAN+rVV10.", "zero_point_term_to_add_eV": {"r²SCAN+rVV10": 0.08}}, {"quantity": "reaction energy", "definition": "The energy of the path's end less that of the reactants apart. It's negative where the step releases energy. The product is the minimum in which this path ends, and may not be the lowest.", "eV": {"r²SCAN+rVV10": -1.65, "CCSD(T) on a cluster": -1.74, "HSE06-D3(BJ)": -1.76, "rev-vdW-DF2": -1.23, "RPBE": -0.78, "ωB97M-V on a cluster": -1.73, "r²SCAN+rVV10 on a finer k-mesh": -1.65, "r²SCAN+rVV10 in VASP": -1.65}, "agreement": "The slab's 3 methods with dispersion agree on the sign, and span 0.53 eV, or 32% of r²SCAN+rVV10's value. RPBE, without dispersion, has the same sign as r²SCAN+rVV10.", "zero_point_term_to_add_eV": {"r²SCAN+rVV10": 0.04}}], "rate_constants": {"about": "log₁₀ of rates in s⁻¹ over one saddle at one site, by harmonic transition-state theory. Each takes its method's energies, and r²SCAN+rVV10's quantum vibrations of the atoms that the zero-point terms cover, with those under 50 cm⁻¹ raised to that. The spread is that of the methods with dispersion. It isn't the whole error, since tunnelling, other paths, anharmonic motion and the other atoms' entropy are left out. None is given where a barrier is too low for the theory, or from a molecule that the method binds by under 3kT. They haven't been checked against measurements, and aren't rates of growth or etching.", "tables": [{"of": "From the gas over the saddle. It's for a free site and an ideal gas at 1 Torr, and holds while adsorbed molecules mostly desorb again. None is given where they would mostly fill the site.", "rates": [{"celsius": 300, "log10_per_second": {"r²SCAN+rVV10": 2.5, "CCSD(T) on a cluster": 0.7, "HSE06-D3(BJ)": 2.6, "rev-vdW-DF2": 0.2, "RPBE": -4.0, "ωB97M-V on a cluster": -0.5}, "spread_in_decades": 3.1}, {"celsius": 400, "log10_per_second": {"r²SCAN+rVV10": 2.4, "CCSD(T) on a cluster": 0.9, "HSE06-D3(BJ)": 2.6, "rev-vdW-DF2": 0.5, "RPBE": -3.1, "ωB97M-V on a cluster": -0.1}, "spread_in_decades": 2.7}, {"celsius": 500, "log10_per_second": {"r²SCAN+rVV10": 2.4, "CCSD(T) on a cluster": 1.1, "HSE06-D3(BJ)": 2.5, "rev-vdW-DF2": 0.7, "RPBE": -2.4, "ωB97M-V on a cluster": 0.2}, "spread_in_decades": 2.3}]}, {"of": "From the path's start over the saddle. The molecule can desorb instead, so this doesn't rank gases by how readily they react.", "rates": [{"celsius": 300, "log10_per_second": {"r²SCAN+rVV10": 5.8, "CCSD(T) on a cluster": 3.8, "HSE06-D3(BJ)": 4.8, "rev-vdW-DF2": 5.2, "RPBE": null, "ωB97M-V on a cluster": 2.6}, "spread_in_decades": 3.2}, {"celsius": 400, "log10_per_second": {"r²SCAN+rVV10": 6.8, "CCSD(T) on a cluster": 5.1, "HSE06-D3(BJ)": 5.9, "rev-vdW-DF2": 6.3, "RPBE": null, "ωB97M-V on a cluster": 4.1}, "spread_in_decades": 2.7}, {"celsius": 500, "log10_per_second": {"r²SCAN+rVV10": 7.5, "CCSD(T) on a cluster": 6.0, "HSE06-D3(BJ)": 6.7, "rev-vdW-DF2": 7.0, "RPBE": null, "ωB97M-V on a cluster": 5.1}, "spread_in_decades": 2.4}]}, {"of": "Backwards from the path's end over the saddle.", "rates": [{"celsius": 300, "log10_per_second": {"r²SCAN+rVV10": -0.9, "CCSD(T) on a cluster": -3.4, "HSE06-D3(BJ)": -1.7, "rev-vdW-DF2": 0.5, "RPBE": 0.3, "ωB97M-V on a cluster": -4.5}, "spread_in_decades": 5.0}, {"celsius": 400, "log10_per_second": {"r²SCAN+rVV10": 1.1, "CCSD(T) on a cluster": -1.0, "HSE06-D3(BJ)": 0.5, "rev-vdW-DF2": 2.3, "RPBE": 2.1, "ωB97M-V on a cluster": -1.9}, "spread_in_decades": 4.2}, {"celsius": 500, "log10_per_second": {"r²SCAN+rVV10": 2.6, "CCSD(T) on a cluster": 0.8, "HSE06-D3(BJ)": 2.0, "rev-vdW-DF2": 3.6, "RPBE": 3.5, "ωB97M-V on a cluster": -0.1}, "spread_in_decades": 3.7}]}]}, "states": {"about": "All of these are r²SCAN+rVV10's, unless a key names another method. An atom's number is its place in the cell, and a bonded neighbour is any atom within about 1.3 times the sum of the covalent radii, which at a saddle can be a mere contact. Energies count from the surface before the step, with any arriving gas far away. An imaginary wavenumber is from DFT's curvature along a direction that the optimiser's model gave, so its size is a lower limit. Stiff vibrations are the harmonic ones above 1300 cm⁻¹, of the atoms around the reacting bonds alone. Bader's charges are left out where their basins were doubtful, and on a slab with covalent bonds between like atoms, where their signs can mislead. Löwdin's are on another scale, and are too positive by the electrons that their orbitals miss, as their mean shows. A slab's gap and edges are those of the whole thin slab at its k-points, surface states and underside included, so they aren't the material's own. Those points omit Γ, so they can overstate even the slab's gap, and serve only to compare states. Where a molecule has no bound empty level, its LUMO is a state of its box. The dipole is the whole cell's, and is positive where its positive end is on top.", "in_order": [{"state": "the surface before the step", "is": "a minimum", "stiff_vibrations_per_cm": [2015, 2043], "bonded_neighbours_Å": {"Ge4": "Ge8 2.43, Ge7 2.43, Ge16 2.43", "Ge8": "Ge4 2.43, Ge5 2.50, Ge20 2.57"}, "loewdin_charges_e": {"Ge4": 0.18, "Ge8": -0.08, "mean of all atoms": 0.03}, "gap_eV": {"r²SCAN+rVV10": 0.98, "HSE06-D3(BJ)": 1.33}, "band_edges_from_the_vacuum_eV": {"r²SCAN+rVV10": {"highest_filled": -5.0, "lowest_empty": -4.02}, "HSE06-D3(BJ)": {"highest_filled": -5.14, "lowest_empty": -3.81}}, "dipole_e_Å": -0.06}, {"state": "the arriving gas", "is": "a molecule of PH₃", "lengths_Å": {"P83–H84": 1.42}, "stiff_vibrations_per_cm": [2395, 2403, 2405], "bonded_neighbours_Å": {"P83": "H84 1.42, H85 1.42, H86 1.42", "H84": "P83 1.42"}, "loewdin_charges_e": {"P83": 0.06, "H84": 0.04, "mean of all atoms": 0.05}, "homo_lumo_gap_eV": {"r²SCAN+rVV10": 6.77, "HSE06-D3(BJ)": 6.92}}, {"state": "the path's start", "is": "a minimum", "energy_eV": -0.87, "lengths_Å": {"P83–Ge8": 2.4, "H84–Ge4": 3.77, "P83–H84": 1.41}, "stiff_vibrations_per_cm": [1985, 2018, 2422, 2447, 2466], "bonded_neighbours_Å": {"Ge4": "Ge8 2.49, Ge7 2.50, Ge16 2.50", "Ge8": "P83 2.40, Ge20 2.46, Ge5 2.46, Ge4 2.49", "P83": "H84 1.41, H85 1.41, H86 1.41, Ge8 2.40", "H84": "P83 1.41"}, "loewdin_charges_e": {"Ge4": -0.16, "Ge8": 0.06, "P83": 0.43, "H84": 0.07, "mean of all atoms": 0.03}, "gap_eV": {"r²SCAN+rVV10": 1.97, "HSE06-D3(BJ)": 2.33}, "dipole_e_Å": 0.41}, {"state": "the saddle", "is": "a saddle", "energy_eV": -0.06, "lengths_Å": {"P83–Ge8": 2.34, "H84–Ge4": 1.94, "P83–H84": 1.67}, "angles_deg": {"H84–P83–Ge8": 81, "P83–H84–Ge4": 118}, "imaginary_wavenumber_per_cm": 895, "stiff_vibrations_per_cm": [2005, 2028, 2305, 2456], "bonded_neighbours_Å": {"Ge4": "H84 1.94, Ge7 2.47, Ge16 2.47, Ge8 2.47", "Ge8": "P83 2.34, Ge20 2.42, Ge5 2.44, Ge4 2.47", "P83": "H85 1.41, H86 1.43, H84 1.67, Ge8 2.34", "H84": "P83 1.67, Ge4 1.94"}, "loewdin_charges_e": {"Ge4": -0.12, "Ge8": 0.05, "P83": 0.23, "H84": 0.06, "mean of all atoms": 0.03}, "gap_eV": {"r²SCAN+rVV10": 1.9, "HSE06-D3(BJ)": 2.27}, "dipole_e_Å": 0.19}, {"state": "the path's end", "is": "a minimum", "energy_eV": -1.65, "lengths_Å": {"P83–Ge8": 2.34, "H84–Ge4": 1.54, "P83–H84": 3.9}, "stiff_vibrations_per_cm": [2035, 2038, 2043, 2380, 2399], "bonded_neighbours_Å": {"Ge4": "H84 1.54, Ge16 2.43, Ge8 2.43, Ge7 2.44", "Ge8": "P83 2.34, Ge4 2.43, Ge5 2.43, Ge20 2.45", "P83": "H86 1.42, H85 1.42, Ge8 2.34", "H84": "Ge4 1.54"}, "loewdin_charges_e": {"Ge4": 0.08, "Ge8": 0.1, "P83": 0.01, "H84": -0.02, "mean of all atoms": 0.03}, "gap_eV": {"r²SCAN+rVV10": 2.11, "HSE06-D3(BJ)": 2.46}, "dipole_e_Å": -0.08}]}, "structures": {"about": "Positions in Å of the reacting groups and the atoms that hold them, with the vacuum along +z. The slab is periodic in its plane, so two bonded atoms may be printed a cell apart. The minima and saddles are r²SCAN+rVV10's.", "the path's start": "Ge4 1.94 3.92 15.61; Ge5 6.01 4.23 15.14; Ge7 0.11 5.56 15.20; Ge8 3.85 5.40 14.97; Ge16 1.99 2.90 13.32; Ge20 3.99 7.10 13.21; P83 4.11 6.56 17.06; H84 4.15 5.65 18.12; H85 3.07 7.42 17.47; H86 5.24 7.36 17.31", "the saddle": "Ge4 2.00 4.07 15.41; Ge5 6.01 4.24 15.15; Ge7 0.08 5.59 15.18; Ge8 3.94 5.53 14.98; Ge16 1.98 2.81 13.28; Ge20 4.01 7.16 13.19; P83 3.56 6.00 17.24; H84 2.74 4.55 17.14; H85 2.49 6.91 17.32; H86 4.51 6.67 18.07", "the path's end": "Ge4 1.99 4.22 15.17; Ge5 6.00 4.23 15.18; Ge7 0.01 5.63 15.19; Ge8 3.99 5.61 15.23; Ge16 2.00 2.81 13.20; Ge20 4.00 7.08 13.26; P83 3.93 6.57 17.37; H84 1.98 3.33 16.43; H85 2.56 6.94 17.26; H86 4.38 7.86 16.97"}, "run_times": ["relaxations with the learned potential PET-MAD and D3(BJ) (82 atoms): 18 s on 8 vCPUs (Intel Xeon).", "search for the step's paths with the learned potential PET-MAD and D3(BJ) (86 atoms): 2,973 s on 16 vCPUs (AMD EPYC).", "r²SCAN+rVV10 relaxation in our DFT code, with the learned potential PET-MAD choosing the steps, 4 runs (82 to 86 atoms): 60 to 150 s each on 16 vCPUs (AMD EPYC).", "r²SCAN+rVV10 single point in our DFT code, with a search for lower electronic states, 7 runs (82 to 86 atoms): 130 to 194 s each on 16 vCPUs (AMD EPYC).", "r²SCAN+rVV10 relaxation of a molecule in our DFT code, with the learned potential PET-MAD choosing the steps, 2 runs (4 atoms): 12 to 22 s each on 8 vCPUs (AMD EPYC).", "r²SCAN+rVV10 single point of a molecule in our DFT code, with a search for lower electronic states, 2 runs (4 atoms): 15 to 16 s each on 8 vCPUs (AMD EPYC).", "r²SCAN+rVV10 search for saddles and their ends in our DFT code, with the learned potential PET-MAD choosing the steps (86 atoms): 1,280 s on 16 vCPUs (AMD EPYC).", "rev-vdW-DF2 single point of a molecule in our DFT code, with a search for lower electronic states (4 atoms): 9 s on 8 vCPUs (AMD EPYC).", "RPBE single point of a molecule in our DFT code, with a search for lower electronic states (4 atoms): 6 s on 8 vCPUs (AMD EPYC).", "HSE06-D3(BJ) single point of a molecule in our DFT code, with a search for lower electronic states (4 atoms): 10 s on 8 vCPUs (AMD EPYC).", "rev-vdW-DF2 single point in our DFT code, with a search for lower electronic states (82 atoms): 96 s on 16 vCPUs (AMD EPYC).", "RPBE single point in our DFT code, with a search for lower electronic states (82 atoms): 79 s on 16 vCPUs (AMD EPYC).", "HSE06-D3(BJ) single point in our DFT code, with a search for lower electronic states (82 atoms): 23 s on one H200.", "r²SCAN+rVV10 single point in our DFT code, with a search for lower electronic states (82 atoms): 233 s on 32 vCPUs (AMD EPYC).", "rev-vdW-DF2 single points on 3 structures in our DFT code, with a search for lower electronic states (86 atoms): 403 s on 16 vCPUs (Intel Xeon).", "RPBE single points on 3 structures in our DFT code, with a search for lower electronic states (86 atoms): 289 s on 16 vCPUs (AMD EPYC).", "HSE06-D3(BJ) single points on 3 structures in our DFT code, with a search for lower electronic states (86 atoms): 68 s on one H200.", "r²SCAN+rVV10 single points on 3 structures in our DFT code, with a search for lower electronic states (86 atoms): 534 s on 32 vCPUs (AMD EPYC).", "r²SCAN+rVV10 force constants by finite differences in our DFT code, 4 runs (82 to 86 atoms): 478 to 1,660 s each on 16 vCPUs (AMD EPYC, Intel Xeon).", "r²SCAN+rVV10 force constants by finite differences in our DFT code (4 atoms): 36 s on 8 vCPUs (AMD EPYC).", "single points of a molecule or a capped cluster in HSE06-D3(BJ), ωB97M-V, r²SCAN+rVV10, in a triple-zeta basis, in our DFT code, 5 runs (4 to 22 atoms): 3 to 58 s each on 8 vCPUs (AMD EPYC).", "CCSD(T) of a molecule or a capped cluster in a triple-zeta basis, with MP2 in a quadruple-zeta one, in our DFT code, 4 runs (18 to 22 atoms): 44 to 146 s each on 32 vCPUs (AMD EPYC, Intel Xeon).", "CCSD(T) of a molecule or a capped cluster in a triple-zeta basis, with MP2 in a quadruple-zeta one, in our DFT code (4 atoms): 3 s on 8 vCPUs (AMD EPYC)."]}